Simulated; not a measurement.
{"formula": "KNb(PO4)2", "space_group": "C2/c", "property": "Bader charges", "method": {"name": "r²SCAN, with Bader's analysis of the density", "program": "our DFT code", "known_error": "In our tests on over 100 crystals, our DFT code's and VASP's mean charges of an element differed by 0.01 e in the median, and by about 0.3 e at most, in perchlorates, where our DFT code's match a calculation with all the electrons."}, "notes": ["Sites are numbered by element in the order of the structure's list, and are given only where an element's atoms differ by 0.05 e or more.", "A Bader charge is not an oxidation state: in a salt it's usually smaller, and in an alloy it also counts how the atoms share the space.", "Our own script averages the atoms' charges, and gives any maximum of the density on a bond between two like atoms of a non-metal or metalloid to those atoms.", "The remaining notes are on the crystal's structure and ground state.", "In a wide-gap oxide of Ti, V, Nb, Ta, Mo or W, the gap in r²SCAN is typically 0 to 15% below the measured edge of absorption, by our tests."], "caution": "The crystal's structure or ground state is in some doubt; see the notes after the results.", "values": {"mean_charges_e": {"K": 0.89, "Nb": 2.99, "P": 3.87, "O": -1.45}, "charges_of_unlike_sites_e": {"O1": -1.44, "O2": -1.44, "O3": -1.42, "O4": -1.52}, "mean_basin_volumes_Å3": {"K": 20.1, "Nb": 9.0, "P": 2.9, "O": 16.6}}, "structure": {"cell": {"a": 8.884, "b": 9.235, "c": 9.027, "beta": 112.51}, "sites": [["K", "4e", 0, 0.2411, 0.25], ["Nb", "4e", 0, 0.656, 0.25], ["P", "8f", 0.2397, 0.4341, 0.1294], ["O", "8f", 0.1032, 0.355, 0.9873], ["O", "8f", 0.1483, 0.4957, 0.7292], ["O", "8f", 0.1602, 0.1929, 0.7617], ["O", "8f", 0.165, 0.0375, 0.4227]], "relaxed_in": "r²SCAN", "starting_structure": "a calculated one from the Materials Cloud three-dimensional crystals database, as copied in the data set Massive Atomic Diversity"}, "ground_state": {"method": "r²SCAN", "program": "our DFT code", "energy_above_hull_meV_per_atom": 41, "magnetic_order": "none"}, "notes_on_the_results": {"notes": ["The basins leave out 2% of the cell, where the density is under 0.001 electrons per bohr³.", "The remaining notes are on the crystal's structure and ground state.", "The crystal lies 41 meV per atom above another structure of this formula, one from OQMD in space group C2/m.", "Another structure of this formula, a measured one (COD 1530297) in space group P2_1/c, lies 33 meV per atom below the crystal."]}, "run_times": {"this_property": ["Our DFT code, r²SCAN single point with Bader charges (24 atoms, 128 k-points): 15 s on 16 vCPUs (AMD EPYC)."]}}